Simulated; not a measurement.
{"formula": "Er7Au2Te2", "space_group": "C2/m", "property": "magnetic ground state among collinear orders", "method": {"name": "r²SCAN", "program": "our DFT code", "known_error": "On metals with no moment on V to Ni or in an f shell in our tests, it told rightly whether a magnet has a net moment or is an antiferromagnet in 4 of 7, gave moments to 7 of 18 that have no magnetic order, and made weak magnets' moments several times too large. Its competing phases and elements may have used any of our builds. Put on one zero, their energies agreed within 0.13 meV per atom in nine of ten, but about one magnetic run in fifty ended in another state."}, "notes": ["The moments are spins alone, and a site's is that within a sphere whose radius is about 0.4 of its atom's shortest bond.", "A label such as Er2 counts that element's sites, in the structure's order.", "The values with spin–orbit coupling rest on a further run, with no atom moved and the spins started along c. All the others leave it out. That run, and the one without it on the same k-points, are VASP's in r²SCAN, since our DFT code can't add it with our PAW files that hold 4f electrons in the core. VASP's hold them there too.", "The polarisation is averaged over about 0.1 eV.", "Er is calculated as trivalent, with its 4f electrons held in the core, so their moment and levels are left out. Its PAW file is pslibrary's, regenerated with an added f projector that was set by agreement with VASP.", "The ground state's values with spin–orbit coupling are our DFT code's without it, plus the changes that VASP finds in r²SCAN, since our DFT code can't add it with our PAW files that hold 4f electrons in the core.", "r²SCAN can give a metal moments that are too large, or that the real one lacks, and can choose the wrong order."], "caution": "Some of these results are doubtful; see the notes after them.", "values": {"magnetic_order_without_4f_moments": "ferromagnetic", "kind_of_order_is_decided_in_this_method": false, "net_moment_without_4f_moments_μB_per_formula_unit": 1.0, "magnetisation_without_4f_moments_T": 0.039, "site_moments_without_4f_moments_μB": {"Er2": -0.07, "Er4": 0.12, "Er5": 0.16, "Er6": 0.06, "Er7": -0.08, "Er8": 0.08}, "spin_polarisation_at_fermi_level_percent_without_4f_moments": 9, "with_spin_orbit": {"sizes_of_spin_moments_without_4f_moments_μB": {"Er": {"from": 0.02, "to": 0.16}}, "net_spin_moment_without_4f_moments_μB_per_formula_unit": 1.06}, "without_it_on_the_same_k_points": {"sizes_of_spin_moments_without_4f_moments_μB": {"Er": {"from": 0.02, "to": 0.16}}, "net_spin_moment_without_4f_moments_μB_per_formula_unit": 1.06}, "list_of_orders": [{"order": "parallel spins", "energy_meV_per_magnetic_atom": 0}, {"order": "spins opposed in all of the Er5–Er5 pairs at 9.19 Å and all at 11.33 Å", "energy_meV_per_magnetic_atom": 3.1}, {"order": "spins opposed in all of the Er5–Er5 pairs at 9.19 Å and none at 11.33 Å", "energy_meV_per_magnetic_atom": 3.9}, {"order": "spins opposed in none of the Er5–Er5 pairs at 9.19 Å and all at 11.33 Å", "energy_meV_per_magnetic_atom": 4.2}]}, "structure": {"cell": {"a": 17.945, "b": 3.992, "c": 17, "beta": 104.33}, "sites": [["Er", "2a", 0, 0, 0], ["Er", "2d", 0, 0.5, 0.5], ["Er", "4i", 0.0011, 0, 0.3335], ["Er", "4i", 0.1745, 0, 0.5286], ["Er", "4i", 0.1902, 0, 0.3201], ["Er", "4i", 0.221, 0, 0.8068], ["Er", "4i", 0.3379, 0, 0.0173], ["Er", "4i", 0.4261, 0, 0.8297], ["Au", "4i", 0.1698, 0, 0.1126], ["Au", "4i", 0.3832, 0, 0.6022], ["Te", "4i", 0.0662, 0, 0.8507], ["Te", "4i", 0.3656, 0, 0.3386]], "relaxed_in": "r²SCAN", "starting_structure": "a calculated one from the Materials Project"}, "ground_state": {"method": "r²SCAN", "program": "our DFT code", "energy_above_hull_meV_per_atom": 0}, "notes_on_the_results": {"notes": ["By their coarse meshes of k-points, the list's energies can be several meV off.", "Its only moments lie outside the 4f shells of Er. The real crystal's order would be set by the 4f moments, which are left out.", "The magnetic order is undecided, since the lowest states are too close to rank with confidence. One of them has opposed spins and no net moment, and the values are for another.", "This is the lowest state found from 11 collinear starts. The list's distances and energies, per magnetic atom, are from rougher runs with fewer k-points, on the structure relaxed from parallel spins. With the two compared states relaxed and with the full k-points, the best other state lies 0.2 meV per magnetic atom higher. Most of the moment lies outside the spheres of the atoms that count as magnetic, so these energies aren't couplings between those atoms' spins. The list leaves out further states, from +11.6 up. The atoms that count as magnetic here are 2/7 of the Er."]}}